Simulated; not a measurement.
{"formula": "LaMnZr2N4", "space_group": "Cmcm", "property": "magnetic ground state among collinear orders", "method": {"name": "r²SCAN", "program": "dft", "known_error": "On metals of V to Ni other than oxides and halides in our tests, it told rightly whether a magnet has a net moment or is an antiferromagnet in 82 of 96, made strong magnets' net moments 14% too large on average, and gave moments to 13 of 22 that have no magnetic order. Its competing phases and elements may have used any of our builds. Put on one zero, their energies agreed within 0.13 meV per atom in nine of ten, but about one magnetic run in fifty ended in another state."}, "notes": ["The moments are spins alone, and a site's is that within a sphere whose radius is about 0.4 of its atom's shortest bond.", "A label such as N3 counts that element's sites, in the structure's order.", "Plain r²SCAN's moments in the antiferromagnetic metals that we tested were about right where the measured ones are large, but 1 to 2 μB too high where those are about 2 μB or less. Plain r²SCAN also gives moments, small or large, to many metals that have no magnetic order."], "caution": "Some of these results are doubtful; see the notes after them.", "values": {"magnetic_order": "antiferromagnetic", "kind_of_order_is_decided_in_this_method": true, "net_moment_μB_per_formula_unit": 0.0, "site_moments_μB": {"Mn": [2.92, -2.92], "N3": [0.03, -0.03]}, "list_of_orders": [{"order": "spins opposed in all of the Mn–Mn pairs at 3.33 Å, half at 6.19 Å and none at 6.78 Å", "energy_meV_per_magnetic_atom": -176}, {"order": "the ground state's order (spins opposed in all of the Mn–Mn pairs at 3.33 Å, half at 6.19 Å and half at 6.78 Å)", "energy_meV_per_magnetic_atom": -175}, {"order": "spins opposed in all of the Mn–Mn pairs at 3.33 Å, half at 6.19 Å and all at 6.78 Å", "energy_meV_per_magnetic_atom": -162}, {"order": "spins opposed in half of the Mn–Mn pairs at 3.33 Å, 1/4 at 6.19 Å and none at 6.78 Å", "energy_meV_per_magnetic_atom": -98}, {"order": "parallel spins", "energy_meV_per_magnetic_atom": 0}]}, "structure": {"cell": {"a": 3.311, "b": 11.245, "c": 11.273}, "sites": [["La", "4c", 0, 0.1017, 0.25], ["Mn", "4c", 0, 0.8349, 0.25], ["Zr", "8f", 0, 0.3693, 0.0465], ["N", "4a", 0, 0, 0], ["N", "4c", 0, 0.4325, 0.25], ["N", "8f", 0, 0.2675, 0.6116]], "relaxed_in": "r²SCAN", "starting_structure": "a calculated one from the Alexandria database"}, "ground_state": {"method": "r²SCAN", "program": "dft", "energy_above_hull_meV_per_atom": 24}, "notes_on_the_results": {"notes": ["By their coarse meshes of k-points, the list's energies can be several meV off.", "Spins are opposed in all of the Mn–Mn pairs at 3.31 Å. The spins form alternating (111) layers, 3.1 Å apart.", "This is the lowest state found from 11 collinear starts. The list's distances and energies, per Mn, are from rougher runs with fewer k-points, on the structure relaxed from parallel spins. With the two compared states relaxed and with the full k-points, this state lies 207 meV per Mn below parallel spins. The order that is lowest in the list ends 0.3 meV per Mn above this one. The list leaves out further states, from −92 up.", "In its magnetic order, a distortion shifts atoms by up to 0.02 Å, which is averaged out in the structure that is given."]}}